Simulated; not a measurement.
{"material": "amorphous Ge₄₂As₂₇Se₃₁", "family": "infrared chalcogenide glasses", "design": {"base": "Ge", "second": "Se", "second_percent": 31, "third": "As", "third_percent": 27, "fourth": null, "fourth_percent": 0}, "nominal_atomic_percent": {"As": 27.0, "Ge": 42.0, "Se": 31.0}, "method": "One cell of this glass, which learned potentials quenched from the melt and DFT then relaxed. One cell's values scatter about the glass's. The melts were cooled under a load, which was chosen to bring six trial glasses near their measured densities. So fast a quench leaves more disorder than a real glass has, and the composition may really crystallise or unmix. VASP then calculated the cells in r²SCAN+rVV10 at one k-point, without spin. A cell counts as relaxed if no force is over 0.15 eV/Å. A learned potential proposes how the ions follow a strain or a field, and directions in which it slides are pinned. That can leave one cell's modulus a fifth too high. The moduli are Voigt's averages, an upper bound. Neighbours are counted within 0.4 Å of the sum of their covalent radii but not across four-membered rings, and their means are over the atoms. The mean bond length averages each kind of bond's median. The formation energy is from the elements' crystals and molecules, whose runs had their own cutoff and k-meshes, with no correction. The electrons' responses are plain r²SCAN's. The spectrum is of independent electrons on a finer mesh, with the empty bands raised by HSE06's shift. Tauc's line is fitted where α is 100,000 to 400,000 per cm. The index is at 1550 nm, from that spectrum alone. The index leaves out the defects' absorption, below the Tauc gap or under 0.25 eV in r²SCAN. A nearly gapless cell's index can be a fifth from the others'.", "check_against_measurements": {"summary": "Against measurements on chalcogenide films and glasses, this method's mean error, and its root-mean-square error in a change, were: density 3% low and 4% (32 cases, and 1 with no value); Young's modulus 14% low and 20% (32 cases); index 7% high and 11% (18 cases); dielectric constant κ 4% high and 24% (8 cases, and 2 with no value); Tauc gap 22% low and 29% (27 cases). Over amorphous materials of all sorts, they were 1% high and 2% for 50 bond lengths, and 1% high and 13% for 53 coordination numbers. Between like materials the Tauc gap did no better than predicting no change. There were too few cases to judge dielectric constant κ. No formation energy or thermal conductivity was compared.", "properties": {"density": {"bar": "met", "least_change_taken_as_resolved": "10%"}, "Young's modulus": {"bar": "missed, with an error in a change of 20%, against a bar of 13% and 44% for predicting no change", "least_change_taken_as_resolved": "22%"}, "refractive index": {"bar": "missed, with an error in a change of 11%, against a bar of 3.5% and 22% for predicting no change", "least_change_taken_as_resolved": "13%"}, "mean bond length": {"bar": "missed, with an error in a change of 2.7% among films, against a bar of 2% and 22% for predicting no change", "least_change_taken_as_resolved": "4%"}, "mean coordination number": {"bar": "missed, with an error in a change of 13% (15% among films), against a bar of 10% and 69% for predicting no change", "least_change_taken_as_resolved": "17%"}}, "failed": {"Tauc gap, between like materials": "an error in a change of 29%, against a bar of 9% and 24% for predicting no change"}}, "atoms_in_the_cell": {"As": 26, "Ge": 41, "Se": 30}, "density_g_per_cm3": 4.921, "youngs_modulus_gpa": 39.695, "mean_coordination": 3.155, "mean_bond_length_angstrom": 2.475, "formation_energy_ev_per_atom": -0.032, "bulk_modulus_gpa": 28.094, "shear_modulus_gpa": 15.696, "failures": [], "structure_from_the_learned_potential": {"cubic_cell_side_angstrom": 13.547, "positions_angstrom": {"As": [[11.564, 0.534, 11.091], [2.676, 6.251, 8.007], [2.638, 13.227, 9.351], [0.338, 5.025, 2.69], [5.068, 10.077, 8.764], [4.101, 11.658, 10.493], [4.419, 4.1, 1.997], [7.386, 8.25, 2.649], [9.275, 12.107, 1.465], [3.906, 9.426, 4.879], [5.691, 11.776, 6.984], [13.519, 10.736, 11.141], [11.991, 2.866, 11.652], [12.271, 2.912, 0.558], [8.44, 12.577, 3.74], [7.455, 6.117, 1.399], [13.023, 4.022, 6.574], [7.829, 0.028, 0.021], [8.326, 2.754, 4.923], [9.705, 9.098, 13.031], [1.616, 8.806, 4.112], [1.805, 0.759, 12.548], [7.44, 1.227, 3.217], [2.309, 11.272, 0.536], [8.438, 2.118, 1.161], [10.481, 12.963, 5.107]], "Ge": [[8.7, 8.941, 8.164], [0.925, 2.796, 11.522], [0.444, 0.246, 5.983], [0.895, 1.641, 1.112], [13.364, 12.87, 12.333], [13.508, 3.102, 4.319], [4.091, 8.128, 7.114], [2.348, 10.408, 11.756], [3.665, 13.256, 7.08], [11.672, 7.757, 8.415], [12.339, 0.787, 3.916], [1.473, 7.751, 9.478], [0.899, 5.989, 6.327], [3.197, 2.159, 6.471], [2.048, 3.807, 1.403], [11.978, 5.522, 0.105], [7.22, 9.537, 10.235], [4.873, 0.515, 3.311], [0.547, 13.111, 2.495], [1.863, 9.129, 1.689], [5.55, 4.496, 8.581], [8.562, 6.906, 12.873], [9.31, 8.345, 4.449], [5.012, 5.431, 11.466], [7.388, 2.422, 10.565], [10.548, 6.252, 5.485], [7.251, 13.407, 8.078], [5.133, 5.869, 0.438], [4.978, 7.842, 3.322], [0.925, 2.352, 7.657], [0.826, 11.622, 9.052], [11.226, 8.49, 1.41], [1.854, 6.321, 4.097], [4.664, 11.836, 0.918], [8.987, 0.552, 11.399], [4.211, 5.569, 3.948], [10.705, 1.735, 2.082], [12.416, 1.097, 8.799], [7.979, 10.084, 0.932], [9.099, 0.934, 6.479], [6.277, 5.115, 5.223]], "Se": [[2.29, 2.109, 4.257], [6.185, 3.408, 12.357], [12.545, 12.489, 7.67], [7.944, 4.048, 8.958], [5.505, 3.042, 6.395], [12.943, 6.755, 10.119], [8.219, 9.839, 5.977], [4.097, 8.123, 1.066], [8.611, 12.338, 9.76], [5.713, 1.133, 9.424], [2.806, 8.073, 11.414], [2.028, 3.395, 9.526], [5.407, 11.582, 3.127], [10.3, 3.51, 3.786], [10.428, 2.182, 8.027], [10.834, 9.861, 8.933], [2.126, 12.111, 5.64], [6.996, 7.062, 11.02], [4.571, 0.676, 0.869], [10.685, 6.318, 2.154], [12.619, 7.725, 6.169], [9.987, 5.222, 12.101], [1.392, 9.597, 7.923], [10.881, 9.855, 3.338], [6.149, 6.684, 7.204], [1.803, 4.686, 12.704], [12.379, 12.342, 0.858], [13.487, 8.351, 0.452], [9.608, 6.637, 7.915], [6.193, 10.652, 12.974]]}}, "structure_relaxed_by_dft": {"cubic_cell_side_angstrom": 13.502, "positions_angstrom": {"As": [[11.482, 0.547, 10.985], [2.811, 6.271, 7.798], [2.566, 13.263, 9.288], [0.234, 4.938, 2.677], [5.011, 10.315, 9.054], [4.095, 12.011, 10.724], [4.323, 4.02, 1.934], [7.288, 8.181, 2.629], [9.12, 12.183, 1.525], [3.758, 9.303, 4.794], [5.674, 11.679, 7.091], [0.025, 10.677, 11.085], [11.895, 2.858, 11.584], [12.118, 2.813, 0.536], [8.358, 12.617, 3.813], [7.378, 6.083, 1.332], [12.965, 3.979, 6.6], [7.667, 0.14, 0.101], [8.408, 2.775, 5.07], [9.59, 9.105, 12.99], [1.502, 8.676, 4.047], [1.734, 0.774, 12.468], [7.351, 1.339, 3.348], [2.276, 11.16, 0.642], [8.305, 2.236, 1.221], [10.493, 12.858, 5.084]], "Ge": [[8.675, 8.999, 8.171], [0.876, 2.822, 11.451], [0.573, 0.301, 5.865], [0.822, 1.59, 1.079], [13.262, 12.834, 12.225], [13.389, 3.059, 4.346], [4.356, 8.159, 7.081], [2.405, 10.454, 11.741], [3.686, 13.214, 7.073], [11.684, 7.741, 8.418], [12.333, 0.708, 3.921], [1.631, 7.732, 9.333], [0.887, 5.916, 6.315], [3.254, 2.165, 6.454], [1.957, 3.761, 1.357], [11.991, 5.458, 0.247], [7.256, 9.742, 10.265], [4.836, 0.379, 3.56], [0.554, 12.949, 2.411], [1.756, 8.977, 1.632], [5.632, 4.503, 8.376], [8.474, 6.921, 12.78], [9.261, 8.339, 4.405], [4.989, 5.371, 11.347], [7.395, 2.431, 10.515], [10.474, 6.24, 5.468], [7.289, 13.331, 8.024], [5.044, 5.819, 0.379], [4.871, 7.741, 3.295], [0.984, 2.331, 7.677], [0.871, 11.542, 8.988], [11.133, 8.472, 1.388], [1.763, 6.202, 4.063], [4.627, 11.741, 1.062], [8.923, 0.561, 11.43], [4.109, 5.434, 3.912], [10.573, 1.603, 2.098], [12.457, 1.016, 8.755], [7.889, 10.079, 0.972], [9.189, 0.885, 6.527], [6.319, 4.904, 4.914]], "Se": [[2.224, 2.036, 4.261], [6.081, 3.324, 12.272], [12.579, 12.411, 7.568], [8.014, 4.044, 8.936], [5.609, 2.875, 6.271], [13.05, 6.779, 10.079], [8.216, 9.849, 5.956], [4.041, 8.058, 0.996], [8.562, 12.254, 9.806], [5.771, 1.126, 9.348], [2.978, 8.14, 11.247], [2.013, 3.487, 9.509], [5.54, 11.46, 3.217], [10.27, 3.508, 3.731], [10.498, 2.191, 8.017], [10.847, 9.83, 8.979], [2.212, 12.043, 5.566], [6.86, 7.146, 10.998], [4.508, 0.635, 1.116], [10.636, 6.33, 2.244], [12.579, 7.685, 6.146], [9.998, 5.282, 12.076], [1.498, 9.568, 7.8], [10.842, 9.874, 3.297], [6.375, 6.468, 6.862], [1.705, 4.739, 12.659], [12.29, 12.254, 0.789], [13.316, 8.477, 0.28], [9.601, 6.663, 7.932], [6.117, 10.681, 12.949]]}}, "run_times": ["melt and quench on a learned NEP in LAMMPS, and an anneal on PET-MAD-S 1.6, 6 runs (97 to 103 atoms): 1,179 to 1,296 s each on 4 vCPUs (AMD EPYC).", "r²SCAN+rVV10 relaxation in VASP, 6 runs (97 to 103 atoms): 461 to 925 s each on 16 vCPUs (AMD EPYC).", "r²SCAN response to a field in VASP, 4 runs (97 to 103 atoms): 1,151 to 2,579 s each on 16 vCPUs (AMD EPYC, Intel Xeon).", "r²SCAN+rVV10 force constants in VASP, 4 runs (97 to 103 atoms): 335 to 617 s each on 16 vCPUs (AMD EPYC, Intel Xeon).", "r²SCAN+rVV10 elastic constants in VASP, 6 runs (97 to 103 atoms): 721 to 1,329 s each on 16 vCPUs (AMD EPYC).", "HSE06 levels in VASP, 4 runs (97 to 103 atoms): 107 to 196 s each on 16 vCPUs (AMD EPYC, Intel Xeon).", "r²SCAN optical spectrum in VASP, 4 runs (97 to 103 atoms): 563 to 764 s each on 16 vCPUs (AMD EPYC)."]}